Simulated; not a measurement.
{"formula": "BaTi6O11", "space_group": "Cmc2_1", "property": "band gap", "method": {"name": "HSE06, without phonons or spin–orbit coupling", "program": "dft", "known_error": "In our tests on seven magnetic oxides of Ti or V, HSE06's gap was 0.9 to 2.2 eV wider than the measured one."}, "notes": ["HSE06 can hold up moments and open a false gap in a compound that is really a metal, as many with one d electron or a mixed valence are.", "Coordinates of k are in the reciprocal axes of the conventional cell.", "The remaining notes are on the crystal's structure and ground state.", "r²SCAN+U can choose the wrong magnetic order, or give one to a crystal that really has none.", "A U can give moments to a compound with one d electron that really has none, as it does the metal SrVO₃, and VO₂, whose ions really pair."], "structure": {"cell": {"a": 11.847, "b": 10.112, "c": 14.194}, "sites": [["Ba", "4a", 0, 0.0724, -0.0043], ["Ba", "4a", 0, 0.4052, 0.1708], ["Ti", "4a", 0, 0.2672, 0.5764], ["Ti", "4a", 0, 0.4097, 0.9107], ["Ti", "8b", 0.1279, 0.1762, 0.7572], ["Ti", "8b", 0.1243, 0.3166, 0.3943], ["Ti", "8b", 0.233, 0.0645, 0.2285], ["Ti", "8b", 0.2423, 0.2525, 0.0749], ["Ti", "8b", 0.2446, 0.4313, 0.9264], ["O", "4a", 0, 0.1298, 0.6745], ["O", "4a", 0, 0.2488, 0.8381], ["O", "4a", 0, 0.2592, 0.3253], ["O", "4a", 0, 0.4109, 0.4817], ["O", "8b", 0.1304, 0.1683, 0.498], ["O", "8b", 0.1241, 0.3371, 1.0016], ["O", "8b", 0.1297, 0.4981, 0.3318], ["O", "8b", 0.1364, 0.1514, 0.1491], ["O", "8b", 0.1373, 0.3407, 0.6605], ["O", "8b", 0.1446, 0.0133, 0.8294], ["O", "8b", 0.2512, 0.1047, 0.6681], ["O", "8b", 0.2432, 0.3984, 0.4844], ["O", "8b", 0.2514, 0.2178, 0.3253]], "relaxed_in": "r²SCAN+U (U = 1.4 eV on Ti)", "starting_structure": "a calculated one from the Materials Project"}, "values": {"band_gap_eV": 1.23, "gap_type": "direct", "valence_top_at": "zone-boundary point k = (1, 0, 0)", "conduction_bottom_at": "zone-boundary point k = (1, 0, 0)", "least_direct_gap_eV": 1.23, "sizes_of_the_largest_moments_within_atomic_spheres_μB": {"Ti": 0.67}}, "ground_state": {"method": "r²SCAN+U", "program": "dft", "energy_above_hull_meV_per_atom": 24, "band_gap_eV": 0.65, "magnetic_order": "antiferromagnetic"}, "run_times": {"this_property": ["HSE06 single point with band energies (72 atoms, 8 k-points, bands at 1 k-point, spin-polarised): 4.0 min on 32 vCPUs (Intel Xeon)."]}}